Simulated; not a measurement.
{"formula": "C18H13AuFP", "space_group": "P-1", "property": "orbital make-up of the electronic states", "method": {"name": "r²SCAN+rVV10, with Löwdin's projections of the states", "program": "our DFT code", "known_error": "In our tests on 61 crystals, our DFT code and VASP agreed within 0.05 eV on a centre and 1 point on a share nine times in ten, but another choice of orbitals often changes a share by 10 to 60% of itself, and typically moves a centre by 0.1 eV, or by 0.3 for an early metal's d and 0.7 for a metal's p."}, "notes": ["Our DFT code projects the states on free atoms' orbitals, made orthogonal by Löwdin's method, and our own script averages over energy, so counts and shares are approximate.", "A shell's centre is the mean energy of the middle 80% of its filled states, over all its element's atoms, and its marks are the means around their 10% and 90% points. Its count includes its share of the bonds, so a formally empty shell has one too.", "What a shell has below the lowest energy that is counted, as in the 2s bands of N, O and F, is left out, so its count can be short.", "Energies are from the valence-band top, and states are counted down to −12 eV. A shell may have gaps between its marks, so its centre is a mean and needn't be a level. Weight in a distant band can pull a mark far out, and the centre too.", "The shares of the highest filled and the lowest empty state are means over any states that are degenerate with them. Those within 0.3 eV can differ, since a flatter band nearby can outweigh that state.", "The rest of the states lies in shells that aren't named, such as most elements' outer s, or in no orbital, as between the atoms. Most metals' empty p shells aren't projected on, so their neighbours' counts and shares take in part of that weight.", "These states are calculated without spin–orbit coupling, which would split Au 5d.", "The remaining notes are on the crystal's structure and ground state.", "In a crystal of molecules, the gap in r²SCAN+rVV10 was typically 35 to 45% narrower than by G₀W₀ in our tests."], "caution": "The crystal's structure or ground state is in some doubt; see the notes after the results.", "values": {"filled_shells": {"Au 5d": {"electrons_per_atom": 9.6, "centre_eV": -2.47, "lower_mark_eV": -4.4, "upper_mark_eV": -1.2}, "C 2p": {"electrons_per_atom": 2.9, "centre_eV": -4.74, "lower_mark_eV": -9.5, "upper_mark_eV": -1.2}, "P 3p": {"electrons_per_atom": 2.7, "centre_eV": -4.43, "lower_mark_eV": -8.6, "upper_mark_eV": -1.3}, "H 1s": {"electrons_per_atom": 0.7, "centre_eV": -5.98, "lower_mark_eV": -10.0, "upper_mark_eV": -3.3}, "F 2p": {"electrons_per_atom": 5.3, "centre_eV": -5.82, "lower_mark_eV": -9.2, "upper_mark_eV": -3.1}}, "shares_within_0.3_eV_of_the_valence_band_top_percent": {"Au 5d": 42, "C 2p": 16, "P 3p": 3, "H 1s": 1, "the rest": 38}, "shares_within_0.3_eV_of_the_conduction_band_bottom_percent": {"C 2p": 73, "P 3p": 6, "H 1s": 2, "Au 5d": 1, "the rest": 18}, "shares_of_the_highest_filled_state_percent": {"Au 5d": 40, "C 2p": 18, "P 3p": 4, "the rest": 38}, "shares_of_the_lowest_empty_state_percent": {"C 2p": 68, "P 3p": 8, "H 1s": 2, "Au 5d": 1, "the rest": 21}}, "structure": {"cell": {"a": 9.147, "b": 9.649, "c": 10.041, "alpha": 87.78, "beta": 79.12, "gamma": 55.77}, "sites": [["Au", "2i", 0.1457, 0.3788, 0.0653], ["C", "2i", 0.0473, 0.3394, 0.3636], ["C", "2i", 0.0186, 0.5701, 0.7465], ["C", "2i", 0.0577, 0.6552, 0.5151], ["C", "2i", 0.122, 0.8116, 0.1807], ["C", "2i", 0.1389, 0.9421, 0.206], ["C", "2i", 0.2085, 0.4588, 0.7236], ["C", "2i", 0.2442, 0.5486, 0.4989], ["C", "2i", 0.3269, 0.0938, 0.6481], ["C", "2i", 0.3367, 0.118, 0.7814], ["C", "2i", 0.3348, 0.9529, 0.6082], ["C", "2i", 0.2751, 0.6471, 0.1545], ["C", "2i", 0.3583, -0.0021, 0.8727], ["C", "2i", 0.3552, 0.8342, 0.6999], ["C", "2i", 0.3688, 0.8561, 0.8321], ["C", "2i", 0.3198, 0.4488, 0.6022], ["C", "2i", 0.3085, 0.9091, 0.2035], ["C", "2i", 0.4445, 0.614, 0.1503], ["C", "2i", 0.4623, 0.7451, 0.1742], ["P", "2i", 0.3108, 0.3058, 0.8458], ["H", "2i", -0.0051, 0.732, 0.4352], ["H", "2i", -0.0097, 0.8373, 0.1813], ["H", "2i", 0.0204, 0.0704, 0.227], ["H", "2i", 0.2616, 0.5445, 0.1368], ["H", "2i", 0.3229, 0.9376, 0.5051], ["H", "2i", 0.31, 0.1853, 0.5757], ["H", "2i", 0.3623, 0.0178, 0.9771], ["H", "2i", 0.3581, 0.726, 0.6688], ["H", "2i", 0.3838, 0.7657, 0.9054], ["H", "2i", 0.3292, 0.5412, 0.4045], ["H", "2i", 0.3207, 1.0115, 0.2228], ["H", "2i", 0.4652, 0.3619, 0.5881], ["H", "2i", 0.436, 0.5137, 0.8722], ["F", "2i", 0.2294, 0.2362, 0.3529]], "relaxed_in": "r²SCAN+rVV10", "starting_structure": "a measured one from the Crystallography Open Database"}, "ground_state": {"method": "r²SCAN+rVV10", "program": "our DFT code", "energy_above_hull_meV_per_atom": 217, "magnetic_order": "none"}, "notes_on_the_results": {"notes": ["The remaining notes are on the crystal's structure and ground state.", "The crystal's relaxation moved far from the starting structure."]}, "run_times": {"this_property": ["Our DFT code, r²SCAN+rVV10 single point with density of states (68 atoms, 36 k-points, 294-point k-mesh for the density of states): 4.2 min on 16 vCPUs (Intel Xeon)."]}}